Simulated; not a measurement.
{"formula": "K2USnSe4", "space_group": "P2/m", "property": "Bader charges", "method": {"name": "r²SCAN+rVV10, with Bader's analysis of the density", "program": "our DFT code", "known_error": "In our tests on over 100 crystals, our DFT code's and VASP's mean charges of an element differed by 0.01 e in the median, and by about 0.3 e at most, in perchlorates, where our DFT code's match a calculation with all the electrons."}, "notes": ["Sites are numbered by element in the order of the structure's list, and are given only where an element's atoms differ by 0.05 e or more.", "A Bader charge is not an oxidation state: in a salt it's usually smaller, and in an alloy it also counts how the atoms share the space.", "Our own script averages the atoms' charges, and gives any maximum of the density on a bond between two like atoms of a non-metal or metalloid to those atoms.", "The values leave out spin–orbit coupling.", "The remaining notes are on the crystal's structure and ground state.", "A partly filled 5f shell has several states in r²SCAN, and a calculation can end in one that is up to 0.1 eV per atom above the lowest, with another gap and another ranking of the magnetic orders.", "The ground state's moments on uranium are the spins alone, without the orbital moments that spin–orbit coupling brings. The real moments on uranium, and their order, may be quite different, or they may vanish.", "r²SCAN puts the filled 5f levels of uranium too high and the empty ones too low, so the real gap may be much wider than r²SCAN's.", "With spin–orbit coupling a gap in r²SCAN+rVV10 is usually too narrow, so it needn't be nearer the real one than the gap without.", "r²SCAN+rVV10 can choose the wrong magnetic order, or give one to a crystal that really has none."], "values": {"mean_charges_e": {"K": 0.8, "U": 1.96, "Sn": 0.97, "Se": -1.13}, "charges_of_unlike_sites_e": {"Se1": -1.17, "Se2": -1.1}, "mean_basin_volumes_Å3": {"K": 21.7, "U": 21.5, "Sn": 24.1, "Se": 37.6}}, "structure": {"cell": {"a": 7.511, "b": 4.288, "c": 7.8, "beta": 107.84}, "sites": [["K", "1a", 0, 0, 0], ["K", "1e", 0.5, 0.5, 0], ["U", "1f", 0, 0.5, 0.5], ["Sn", "1g", 0.5, 0, 0.5], ["Se", "2m", 0.2252, 0, 0.7076], ["Se", "2n", 0.2445, 0.5, 0.2916]], "relaxed_in": "r²SCAN+rVV10", "starting_structure": "a calculated one from the Alexandria database"}, "ground_state": {"method": "r²SCAN+rVV10", "program": "our DFT code", "energy_above_hull_meV_per_atom": 6, "magnetic_order": "antiferromagnetic"}, "run_times": {"this_property": ["Our DFT code, r²SCAN+rVV10 single point with Bader charges (16 atoms, 80 k-points, spin-polarised): 1.8 min on 16 vCPUs (Intel Xeon)."]}}